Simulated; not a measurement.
{"formula": "Cs2KBO3", "space_group": "C2", "property": "effective masses", "method": {"name": "r²SCAN without spin–orbit coupling or phonons, as the bare bands' conductivity masses, averaged over each edge's carriers at 300 K", "program": "The DFT code and BoltzTraP2 26.3.1", "known_error": "We have no test on bands as narrow as its holes', whose masses depend strongly on the functional, and whose real carriers often hop as small polarons, while in our tests the electrons' masses of 12 semiconductors were 8% off HSE06's."}, "notes": ["A carrier's mass is the harmonic mean over directions.", "The distance to the next band is the least at one k-point, among the states within 0.1 eV of the edge.", "A density-of-states mass gives the effective density of states at 300 K, and can lie under the conductivity mass where a band isn't parabolic.", "The remaining notes are on the crystal's structure and ground state.", "The gap in r²SCAN is typically 20 to 30% too narrow, by our tests."], "values": {"electron_mass_mₑ": 0.53, "electron_masses_by_direction_mₑ": {"at 2° from the normal to the bc plane": 0.49, "along b": 0.53, "at 2° from c": 0.59}, "electron_density_of_states_mass_mₑ": 0.52, "effective_density_of_conduction_states_at_300_K_per_cm3": 9.4e+18, "conduction_bottom_at": "Γ", "distance_to_the_next_conduction_band_eV": 1.28, "hole_mass_mₑ": 22, "hole_masses_by_direction_mₑ": {"at 4° from c": 15, "along b": 27, "at 4° from the normal to the bc plane": 30}, "hole_density_of_states_mass_mₑ": 12, "effective_density_of_valence_states_at_300_K_per_cm3": 1.1e+21, "valence_top_at": "Γ", "distance_to_the_next_valence_band_eV": 0.0}, "structure": {"cell": {"a": 10.491, "b": 7.115, "c": 8.099, "beta": 101.94}, "sites": [["Cs", "2a", 0, 0, 0], ["Cs", "2b", 0, 0.338, 0.5], ["Cs", "4c", 0.1753, 0.8145, 0.6287], ["K", "4c", 0.1326, 0.4947, 0.9313], ["B", "4c", 0.2052, 0.7378, 0.2405], ["O", "4c", 0.096, 0.6286, 0.2478], ["O", "4c", 0.1961, 0.1642, 0.8328], ["O", "4c", 0.2177, 0.9211, 0.3018]], "relaxed_in": "r²SCAN", "starting_structure": "a calculated one from the Open Quantum Materials Database"}, "ground_state": {"method": "r²SCAN", "program": "dft", "energy_above_hull_meV_per_atom": 18, "magnetic_order": "none"}, "run_times": {"this_property": ["r²SCAN single point with band energies, 5 runs (14 atoms, 36 k-points): from 9 s (bands at 113 k-points) to 32 s (bands at 320 k-points) on 16 vCPUs, summing to 88 s.", "BoltzTraP2, band interpolation and Boltzmann transport (14 atoms, 3 bands, 293 irreducible k-points): 3 s on 4 vCPUs (AMD EPYC).", "Together these used 24 vCPU-minutes."]}}